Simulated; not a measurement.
{"formula": "TaIr", "space_group": "Pmma", "property": "electric field gradients and quadrupole couplings", "method": {"name": "r²SCAN", "program": "our DFT code", "known_error": "In our tests on 74 crystals, 83 quadrupole couplings of various elements lay typically 10% from the measured ones, and within 25% four times in five, though small ones can be far off."}, "notes": ["The gradients are for atoms at rest. Vzz is the tensor's principal value of largest size. A coupling is the size of eQVzz/h, for the isotope's tabulated quadrupole moment Q (Stone, IAEA, INDC(NDS)-0833, 2021). A site's number counts its element's sites in the structure's order. The gradients are calculated with harder PAW data than usual, which can change the gradients at elements other than Ir by about a tenth.", "Spin–orbit coupling is left out, which can move the gradients at and beside Ta and Ir. In our tests it moved some heavy elements' by next to nothing, and Bi's in Bi₂Se₃ by over half.", "The remaining notes are on the crystal's structure and ground state.", "A real form can lie above another if it is made at high pressure or temperature. DFT can also misrank two forms, as r²SCAN puts rutile above anatase, and hcp Co above bcc."], "caution": "Some of these results are doubtful; see the notes after them.", "values": {"sites": {"Ta1": {"Vzz_1e21_V_per_m2": -2.77, "asymmetry": 0.43, "isotope": "181Ta", "quadrupole_coupling_size_MHz": 212, "highest_NQR_line_MHz": 44.6}, "Ta2": {"Vzz_1e21_V_per_m2": 5.35, "asymmetry": 0.7, "isotope": "181Ta", "quadrupole_coupling_size_MHz": 410, "highest_NQR_line_MHz": 83.2}}}, "structure": {"cell": {"a": 13.768, "b": 2.863, "c": 4.826}, "sites": [["Ta", "2e", 0.25, 0, 0.055], ["Ta", "4i", 0.0858, 0, 0.6756], ["Ir", "2f", 0.25, 0.5, 0.5439], ["Ir", "4j", 0.0819, 0.5, 0.1776]], "relaxed_in": "r²SCAN", "starting_structure": "a measured one from the Crystallography Open Database"}, "ground_state": {"method": "r²SCAN", "program": "our DFT code", "energy_above_hull_meV_per_atom": 10, "magnetic_order": "none"}, "notes_on_the_results": {"notes": ["At Ir1, a coarser mesh of k-points changes the gradient by 9%.", "At Ir2, a coarser mesh of k-points changes the gradient by 12%.", "By Löwdin's projections, Ir1's d orbitals hold 7.89 electrons, and dxy + dx²−y² − (dxz + dyz)/2 − dz² is 0.00, with z along the axis of Vzz; Ir2's d orbitals hold 7.92 electrons, and dxy + dx²−y² − (dxz + dyz)/2 − dz² is −0.02, with z along the axis of Vzz. These counts move charge from anions to cations, so they compare only between sites with like neighbours, and to about 0.03 electron. A positive imbalance makes Vzz more positive, but uneven p orbitals, which aren't counted, often outweigh it.", "The gradient at Ir1 and Ir2 is less sure than the known error says. In our repeats of gradients over 0.3 × 10²¹ V/m² that passed our other checks, our DFT code's and VASP's sizes differed by over a quarter at 17 of 48 sites of Ni and 12 of 44 of Ir, against 4% of all others.", "At Ta1 and Ta2, a coarser mesh of k-points may change the gradient by up to a quarter, or by 0.04 × 10²¹ V/m² where it is small.", "The remaining notes are on the crystal's structure and ground state.", "The crystal lies 10 meV per atom above another structure of this formula, one built by analogy in space group Cmcm."]}, "run_times": {"this_property": ["Our DFT code, r²SCAN single point with electric field gradients, 2 runs (12 atoms, 800 eV cutoff): 39 s (480 k-points) and 99 s (1,020 k-points) on 16 vCPUs (AMD EPYC).", "Our DFT code, r²SCAN single point (12 atoms, 480 k-points): 8 s on 16 vCPUs (AMD EPYC).", "Together these used 39 vCPU-minutes."]}}